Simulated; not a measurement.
{"formula": "Hf3FeSi3", "space_group": "C2/m", "property": "relaxed structure and formation energy", "method": {"name": "r²SCAN", "program": "dft", "known_error": "On magnetic metals in our tests, it missed measured formation enthalpies by 0.08 eV per atom and volumes by 2% on average. Its competing phases and elements may have used any of our builds. Put on one zero, their energies agreed within 0.13 meV per atom in nine of ten, but about one magnetic run in fifty ended in another state."}, "notes": ["A learned potential took the relaxation's first steps, and DFT finished it. No distortion of lower symmetry was looked for, except any that an order of spins or orbitals brings, so the crystal may be unstable against one.", "The values with spin–orbit coupling rest on a further run, with no atom moved and the spins started along c. All the others leave it out.", "The hull is built from a list of measured and predicted phases of these elements, in the same method. Most of those were relaxed by a learned potential and then loosely by DFT, which in a few left the potential's cell as it was.", "In our tests the cohesive energies of 22 transition metals missed by 0.4 eV per atom on average, and a compound carries its elements' errors in proportion.", "The states at the Fermi level are averaged over about 0.1 eV.", "A label such as Hf1 counts that element's sites, in the structure's order.", "The formation energy is relative to hcp Hf, ferromagnetic bcc Fe and diamond Si.", "Our list of phases has no other structure of this formula, so none was compared.", "r²SCAN puts the magnetic metals Cr, Fe and Co too low in energy beside many of their compounds, so one that has been made can seem unstable, most of all where that element is among its competing phases. In our tests, the formation energies of CoSb, Co₂P, Zr₂Co, HfCo₂, FeGe, FeSi and Cr₃Si lay about 0.1 to 0.2 eV per atom above measured ones, but those of Pt's alloys with Cr or Fe (CrPt₃, FePt, FePt₃ and Fe₃Pt) lay about as far below.", "r²SCAN can give a metal moments that are too large, or that the real one lacks, and can choose the wrong order."], "structure": {"cell": {"a": 9.793, "b": 3.828, "c": 12.762, "beta": 110.49}, "sites": [["Hf", "4i", 0.0248, 0, 0.3791], ["Hf", "4i", 0.1055, 0, 0.9193], ["Hf", "4i", 0.2464, 0, 0.2256], ["Fe", "4i", 0.2616, 0, 0.59], ["Si", "4i", 0.3659, 0, 0.4514], ["Si", "4i", 0.3843, 0, 0.9254], ["Si", "4i", 0.4605, 0, 0.7631]], "relaxed_in": "r²SCAN", "before_relaxation": {"source": "a calculated one from the Alexandria database", "space_group": "C2/m", "cell": {"a": 9.816, "b": 3.845, "c": 12.762, "beta": 110.49}, "sites": [["Hf", "4i", 0.0246, 0, 0.3802], ["Hf", "4i", 0.1045, 0, 0.9185], ["Hf", "4i", 0.2458, 0, 0.2263], ["Fe", "4i", 0.2606, 0, 0.5874], ["Si", "4i", 0.3646, 0, 0.4505], ["Si", "4i", 0.3839, 0, 0.9255], ["Si", "4i", 0.4589, 0, 0.7609]]}}, "values": {"formation_energy_eV_per_atom": -0.775, "energy_above_hull_meV_per_atom": 8, "cohesive_energy_eV_per_atom": 6.17, "band_gap_eV": 0.0, "states_at_fermi_level_per_eV_per_atom": 0.41, "unenhanced_sommerfeld_coefficient_mJ_per_K2_per_mol_of_atoms": 0.96, "density_g_per_cm3": 10.01, "volume_Å3_per_atom": 16.01, "magnetic_order": "antiferromagnetic", "kind_of_order_is_decided_in_this_method": true, "net_moment_μB_per_formula_unit": 0.0, "formation_energy_with_spin_orbit_eV_per_atom": -0.778, "band_gap_with_spin_orbit_eV": 0.0, "states_at_fermi_level_with_spin_orbit_per_eV_per_atom": 0.4, "dimensions_of_bonding": 3, "is_polar": false, "nearest_neighbours_Å": {"Fe–Si": 2.25, "Si–Si": 2.4, "Hf–Si": 2.68}, "neighbours": {"Hf1": "7 Si at 2.68 to 3.14 Å, 4 Fe (2 at 2.76, 1 at 2.87 and 1 at 2.97 Å) and 5 Hf at 3.29 to 3.57 Å", "Hf2": "7 Si at 2.70 to 2.91 Å and 8 Hf at 3.29 to 3.66 Å", "Hf3": "6 Si (3 at 2.70, 1 at 2.82 and 2 at 2.83 Å), 2 Fe at 3.06 Å and 7 Hf at 3.29 to 3.66 Å", "Fe": "4 Si (2 at 2.25, 1 at 2.33 and 1 at 2.38 Å), 6 Hf at 2.76 to 3.06 Å and 2 Fe at 2.94 Å", "Si1": "3 Fe (2 at 2.25 and 1 at 2.33 Å), 1 Si at 2.48 Å and 6 Hf at 2.70 to 3.14 Å", "Si2": "2 Si at 2.40 and 2.43 Å (101° apart) and 7 Hf (3 at 2.70, 2 at 2.73 and 2 at 2.91 Å)", "Si3": "1 Fe at 2.38 Å, 1 Si at 2.43 Å and 7 Hf at 2.68 to 2.83 Å"}, "lowest_mixture_of_other_formulas": [{"formula": "HfSi", "space_group": "Pnma", "share_of_atoms": 0.571, "formation_energy_eV_per_atom": -0.857, "structure_is_from": "the Materials Project"}, {"formula": "HfFeSi", "space_group": "Pnma", "share_of_atoms": 0.429, "formation_energy_eV_per_atom": -0.685, "structure_is_from": "our own calculations"}], "energy_above_that_mixture_meV_per_atom": 8}, "notes_on_the_results": {"notes": ["The relaxed crystal is itself among the listed phases, one from Alexandria."]}, "run_times": {"relaxation_and_ground_state": ["The learned potential PET-OMat, first guess at the structure, which DFT may not use (14 atoms): 11 s on 4 vCPUs (Intel Xeon).", "r²SCAN single point, 11 runs (spin-polarised): from 14 s (14 atoms, 200 k-points, light settings) to 72 s (28 atoms, 256 k-points) on 16 vCPUs, summing to 7.7 min.", "r²SCAN single point, 16 runs: from 15 s (14 atoms, 225 k-points, light settings) to 6.1 min (28 atoms, 120 k-points, spin-polarised, light settings) on 4 vCPUs, summing to 33 min.", "r²SCAN single point, 6 runs (spin-polarised): from 4 s (14 atoms, 200 k-points, light settings) to 7 s (28 atoms, 256 k-points) on one H100 GPU, summing to 32 s.", "r²SCAN relaxation, 2 runs (14 atoms, 200 k-points, spin-polarised): 1.8 min (6 steps) and 3.3 min (7 steps) on 4 vCPUs (AMD EPYC 9R45).", "r²SCAN relaxation, 4 runs (spin-polarised): from 92 s to 2.1 min (both of those: 28 atoms, 105 k-points, 6 steps) on 16 vCPUs, summing to 7.1 min.", "r²SCAN relaxation (14 atoms, 200 k-points, spin-polarised, 8 steps): 8 s on one H100 GPU.", "r²SCAN single point with band energies (28 atoms, 256 k-points, bands at 313 k-points, spin-polarised): 5.4 min on 16 vCPUs (AMD EPYC).", "r²SCAN single point with density of states (28 atoms, 48 k-points, 384-point k-mesh for the density of states, spin-polarised): 7 s on one H100 GPU.", "r²SCAN+SOC single point with density of states (28 atoms, 48 k-points, 384-point k-mesh for the density of states): 6.8 min on 16 vCPUs (AMD EPYC).", "Together these used 9.7 vCPU-hours and 46 s of an H100."]}}